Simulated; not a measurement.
{"formula": "Ca2Mn3CuGe4", "space_group": "P-4m2", "property": "surface energy and work function", "of": {"face": "(0 0 1)", "terminations": ["half a plane of Ca, with Ge at 1.27 Å and 2 Mn at 2.72 Å beneath it as cut", "half a plane of Ca, with Ge at 1.26 Å and MnCu at 2.62 Å beneath it as cut"]}, "method": {"name": "r²SCAN on a slab", "program": "dft", "known_error": "In our r²SCAN tests on four faces of Fe and Ni, work functions were 0.25 to 1.0 eV too low, and Fe's mean surface energy matched measurement; other magnets' are untested."}, "notes": ["The slab was started in the crystal's magnetic order, and no other was tried at the face.", "The surface stress is rough: in our test on one face of a metal, it went from 0.8 to 1.9 N/m with the mesh and the thickness.", "The moments are sizes, for each element's outermost atoms, however deep those lie. Each is within a sphere whose radius is about 0.4 of its atom's shortest bond, so a change in that bond at the face changes the value by that alone.", "The cut leaves half of one plane on each side, and a face that ends in a whole plane can have very different values.", "The cut breaks 23.1 Ca–Ge (3.20 to 3.21 Å), 17.3 Ca–Mn (3.35 to 3.43 Å), 5.8 Ca–Cu (3.35 Å) and 5.8 Ge–Ge (2.53 Å) bonds per nm², for the two new faces together.", "The slab's two sides differ, so its energy and stress are their means, and any pair of numbers is in the order of the terminations.", "The slab is bare and stoichiometric. A learned potential (PET-OMat) chose its cut and starting positions, from which r²SCAN relaxed it, with its middle held. A reconstruction may have been missed, and no other thickness was tried.", "The remaining notes are on the crystal's structure and ground state.", "r²SCAN can give a metal moments that are too large, or that the real one lacks, and can choose the wrong order."], "structure": {"cell": {"a": 4.166, "c": 10.684}, "sites": [["Ca", "2g", 0, 0.5, 0.2546], ["Mn", "1a", 0, 0, 0], ["Mn", "1b", 0.5, 0.5, 0], ["Mn", "1c", 0.5, 0.5, 0.5], ["Cu", "1d", 0, 0, 0.5], ["Ge", "2g", 0, 0.5, 0.6274], ["Ge", "2g", 0, 0.5, 0.8641]], "relaxed_in": "r²SCAN", "starting_structure": "a calculated one, made by putting other elements into a structure from the Materials Project or the Crystallography Open Database and relaxing it with the learned potential PET-OMat", "slab": {"atoms": 20, "thickness_A": 10.7, "surface_cell": {"a": 5.89, "b": 5.89, "gamma": 90.0}}}, "values": {"mean_surface_energy_J_per_m2": 1.17, "work_function_eV": [2.7, 2.56], "mean_tensile_surface_stress_averaged_over_directions_N_per_m": 0.7, "outer_atoms_move_out_from_slab_middle_A": [{"Ca": -0.3}, {"Ca": -0.36}], "moment_within_spheres_of_topmost_atoms_μB": [{"Mn": 3.71}, {"Mn": 3.52}], "their_moment_within_spheres_in_the_crystal_μB": [{"Mn": 3.7}, {"Mn": 3.66}]}, "ground_state": {"method": "r²SCAN", "program": "dft", "energy_above_hull_meV_per_atom": 6, "magnetic_order": "ferrimagnetic"}, "notes_on_the_results": {"notes": ["Another cut of this face gives 1.25 J/m², as the mean of its two sides."]}, "run_times": {"this_property": ["The learned potential PET-OMat, first guess at the structure, which DFT may not use (10 atoms): 9 s on 4 vCPUs (Intel Xeon).", "The learned potential PET-OMat, screening and relaxations of candidate slabs, 4 runs (at most 96 atoms): from 22 s (1 face) to 3.5 min (13 faces) on 16 vCPUs (AMD EPYC), summing to 5.4 min.", "r²SCAN relaxation in a fixed cell, 5 runs (spin-polarised, cell with vacuum): from 42 s (10 atoms, 81 k-points, 4 steps) to 5.8 min (30 atoms, 36 k-points, 5 steps) on 16 vCPUs (Intel Xeon), summing to 17 min.", "r²SCAN single point, 9 runs (spin-polarised): from 48 s (10 atoms, 1,183 k-points) to 6.6 min (30 atoms, 65 k-points, cell with vacuum) on 16 vCPUs (Intel Xeon), summing to 22 min.", "Together these used 12 vCPU-hours.", "These runs were for 5 cuts of its faces together."]}}